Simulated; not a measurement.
{"material": "amorphous Ta₆₁Y₂₁Si₁₈ oxide", "family": "amorphous high-κ oxides", "design": {"base": "Ta", "second": "Si", "second_percent": 18, "third": "Y", "third_percent": 21, "fourth": null, "fourth_percent": 0, "nitrogen": 0}, "nominal_atomic_percent": {"O": 68.75, "Si": 5.62, "Ta": 19.06, "Y": 6.56}, "method": "One cell of this glass, which learned potentials quenched from the melt and DFT then relaxed. One cell's values scatter about the glass's. Springs kept the hot anions from pairing. So fast a quench leaves more disorder than a real glass has, and the composition may really crystallise or unmix. VASP then calculated the cells in r²SCAN+rVV10 at one k-point, without spin. A cell counts as relaxed if no force is over 0.15 eV/Å. A learned potential proposes how the ions follow a strain or a field, and directions in which it slides are pinned. That can leave one cell's modulus a fifth too high. The moduli are Voigt's averages, an upper bound. Neighbours are counted within 1.32 times the cation's usual distance to its three nearest anions, and their means are over the cations. The mean bond length averages each kind of bond's median. The formation energy is from the elements' crystals and molecules, whose runs had their own cutoff and k-meshes, with no correction. The electrons' responses are plain r²SCAN's. The spectrum is of independent electrons on a finer mesh, with the empty bands raised by HSE06's shift. Tauc's line is fitted where α is 30,000 to 200,000 per cm, and no gap is given where it ends well below the cells' lowest transitions. The index is at 633 nm, from ε∞ in a finite field, with that spectrum's dispersion.", "check_against_measurements": {"summary": "Against measurements on dense films and bulk glasses of oxides and oxynitrides, this method's mean error, and its root-mean-square error in a change, were: density 1% low and 5% (45 cases); Young's modulus 18% low and 21% (29 cases); index 1% high and 3% (34 cases); dielectric constant κ 3% low and 37% (76 cases); Tauc gap 13% low and 23% (31 cases, and 1 with no value). Over amorphous materials of all sorts, they were 1% high and 2% for 50 bond lengths, and 1% high and 13% for 53 coordination numbers. No formation energy or thermal conductivity was compared.", "properties": {"density": {"bar": "met", "least_change_taken_as_resolved": "12%"}, "Young's modulus": {"bar": "missed, with an error in a change of 21% (23% among films), against a bar of 11% and 64% for predicting no change", "least_change_taken_as_resolved": "26%"}, "refractive index": {"bar": "missed, with an error in a change of 4.1% among films, against a bar of 3.5% and 19% for predicting no change", "least_change_taken_as_resolved": "7%"}, "dielectric constant κ": {"bar": "missed, with an error in a change of 37% (45% among films), against a bar of 15% and 90% for predicting no change", "least_change_taken_as_resolved": "57%"}, "Tauc gap": {"bar": "missed, with an error in a change of 23%, against a bar of 9% and 39% for predicting no change", "least_change_taken_as_resolved": "26%"}, "mean bond length": {"bar": "missed, with an error in a change of 2.7% among films, against a bar of 2% and 22% for predicting no change", "least_change_taken_as_resolved": "4%"}, "mean coordination number": {"bar": "missed, with an error in a change of 13% (15% among films), against a bar of 10% and 69% for predicting no change", "least_change_taken_as_resolved": "17%"}}}, "atoms_in_the_cell": {"O": 68, "Si": 5, "Ta": 19, "Y": 7}, "density_g_per_cm3": 6.523, "youngs_modulus_gpa": 105.839, "mean_coordination": 5.839, "mean_bond_length_angstrom": 2.022, "formation_energy_ev_per_atom": -3.217, "bulk_modulus_gpa": 92.101, "shear_modulus_gpa": 40.444, "failures": [], "structure_from_the_learned_potential": {"cubic_cell_side_angstrom": 11.047, "positions_angstrom": {"O": [[9.397, 1.044, 2.341], [5.989, 1.623, 8.907], [4.816, 0.833, 6.904], [4.327, 4.834, 5.501], [7.362, 4.177, 8.489], [2.5, 6.451, 7.928], [10.899, 0.55, 8.897], [2.641, 0.938, 4.752], [3.264, 9.553, 5.883], [9.528, 10.212, 5.787], [10.648, 8.69, 3.808], [8.348, 4.059, 10.877], [5.206, 6.465, 7.079], [1.673, 5.864, 10.669], [6.568, 5.747, 0.637], [3.951, 8.705, 8.351], [5.582, 3.351, 10.806], [0.834, 2.664, 3.576], [4.106, 9.99, 3.456], [5.926, 8.624, 10.437], [4.675, 7.423, 4.068], [0.498, 1.958, 6.957], [10.067, 6.223, 3.152], [1.281, 8.059, 5.966], [8.674, 7.476, 0.78], [4.731, 6.434, 9.851], [5.839, 9.875, 5.339], [7.093, 3.105, 2.049], [6.948, 7.603, 4.971], [0.01, 4.794, 5.123], [4.231, 3.75, 8.41], [7.382, 6.783, 9.234], [2.042, 7.235, 3.233], [6.218, 7.933, 1.961], [5.386, 1.328, 4.195], [10.294, 1.939, 11.018], [7.881, 9.557, 4.034], [7.444, 11.042, 7.144], [6.716, 8.746, 7.607], [0.373, 0.064, 3.988], [3.415, 7.994, 0.89], [0.611, 4.118, 8.882], [9.31, 9.64, 1.995], [2.195, 0.73, 2.215], [4.078, 5.65, 1.476], [10.285, 3.992, 1.382], [8.602, 1.17, 4.654], [9.173, 3.46, 3.421], [7.24, 4.77, 5.744], [9.35, 3.517, 6.79], [9.021, 10.529, 10.301], [4.379, 0.796, 10.852], [2.387, 1.642, 8.873], [2.121, 4.131, 6.604], [6.247, 10.465, 2.186], [4.387, 2.949, 2.272], [0.57, 7.729, 1.136], [7.709, 1.546, 0.233], [10.962, 5.916, 7.361], [10.084, 6.126, 9.968], [0.938, 8.251, 8.833], [8.7, 1.783, 8.913], [2.919, 3.142, 0.009], [7.036, 2.405, 6.611], [1.663, 10.567, 7.536], [6.036, 4.981, 3.434], [1.372, 4.891, 2.104], [8.947, 7.812, 6.539]], "Si": [[1.512, 1.194, 3.572], [7.767, 3.903, 6.98], [1.189, 0.947, 8.08], [6.316, 1.107, 7.405], [9.675, 0.872, 9.934]], "Ta": [[10.095, 7.858, 2.121], [7.233, 2.779, 9.925], [5.098, 7.228, 0.501], [2.291, 8.787, 7.418], [10.895, 4.286, 3.281], [8.256, 6.034, 10.607], [3.943, 2.274, 9.857], [5.906, 9.049, 3.511], [2.219, 6.558, 1.55], [5.475, 4.236, 1.672], [7.804, 9.16, 6.074], [3.67, 5.067, 7.267], [5.572, 7.711, 8.607], [0.31, 4.014, 7.005], [8.929, 2.601, 1.476], [9.474, 10.707, 3.769], [4.349, 0.116, 5.207], [0.724, 6.427, 9.094], [5.679, 6.135, 4.947]], "Y": [[9.339, 1.132, 6.75], [4.375, 0.757, 1.979], [10.52, 7.0, 5.398], [1.943, 9.186, 4.127], [7.088, 2.852, 4.251], [7.567, 9.73, 0.565], [0.879, 3.69, 11.031]]}}, "structure_relaxed_by_dft": {"cubic_cell_side_angstrom": 11.042, "positions_angstrom": {"O": [[9.378, 1.033, 2.347], [5.99, 1.637, 8.91], [4.811, 0.836, 6.909], [4.343, 4.819, 5.49], [7.388, 4.189, 8.508], [2.502, 6.455, 7.906], [10.911, 0.572, 8.903], [2.627, 0.946, 4.764], [3.27, 9.538, 5.886], [9.524, 10.205, 5.786], [10.62, 8.687, 3.809], [8.355, 4.051, 10.896], [5.196, 6.483, 7.068], [1.677, 5.856, 10.674], [6.558, 5.736, 0.623], [3.938, 8.71, 8.363], [5.586, 3.35, 10.811], [0.808, 2.654, 3.578], [4.096, 9.984, 3.47], [5.913, 8.635, 10.428], [4.669, 7.422, 4.059], [0.508, 1.957, 6.938], [10.056, 6.212, 3.155], [1.27, 8.049, 5.957], [8.668, 7.453, 0.772], [4.727, 6.427, 9.84], [5.839, 9.886, 5.333], [7.075, 3.076, 2.053], [6.945, 7.61, 4.954], [0.023, 4.787, 5.12], [4.251, 3.738, 8.401], [7.362, 6.788, 9.217], [2.017, 7.232, 3.233], [6.231, 7.936, 1.956], [5.381, 1.329, 4.203], [10.286, 1.934, 11.034], [7.869, 9.567, 4.036], [7.444, 0.008, 7.147], [6.691, 8.768, 7.596], [0.373, 0.054, 3.987], [3.419, 7.987, 0.894], [0.625, 4.13, 8.873], [9.296, 9.63, 1.99], [2.192, 0.728, 2.216], [4.077, 5.646, 1.473], [10.297, 4.005, 1.373], [8.593, 1.177, 4.668], [9.161, 3.468, 3.395], [7.244, 4.793, 5.753], [9.352, 3.514, 6.792], [9.028, 10.512, 10.292], [4.39, 0.792, 10.85], [2.402, 1.639, 8.857], [2.136, 4.13, 6.597], [6.229, 10.461, 2.19], [4.369, 2.947, 2.299], [0.561, 7.707, 1.123], [7.71, 1.533, 0.242], [10.96, 5.912, 7.35], [10.066, 6.124, 9.94], [0.932, 8.245, 8.834], [8.704, 1.782, 8.918], [2.941, 3.161, 0.002], [7.026, 2.426, 6.62], [1.651, 10.555, 7.518], [6.045, 4.988, 3.415], [1.393, 4.873, 2.108], [8.924, 7.8, 6.553]], "Si": [[1.505, 1.194, 3.576], [7.773, 3.917, 6.987], [1.198, 0.946, 8.063], [6.31, 1.12, 7.404], [9.683, 0.866, 9.938]], "Ta": [[10.079, 7.847, 2.116], [7.245, 2.774, 9.929], [5.11, 7.218, 0.504], [2.281, 8.768, 7.418], [10.904, 4.304, 3.265], [8.244, 6.028, 10.588], [3.955, 2.271, 9.844], [5.898, 9.033, 3.523], [2.222, 6.556, 1.545], [5.462, 4.216, 1.664], [7.803, 9.167, 6.073], [3.684, 5.063, 7.261], [5.565, 7.724, 8.606], [0.316, 4.011, 6.986], [8.93, 2.613, 1.493], [9.47, 10.698, 3.76], [4.333, 0.114, 5.213], [0.723, 6.414, 9.091], [5.684, 6.121, 4.938]], "Y": [[9.344, 1.135, 6.747], [4.374, 0.75, 1.983], [10.499, 6.994, 5.401], [1.937, 9.182, 4.134], [7.081, 2.835, 4.255], [7.55, 9.757, 0.564], [0.894, 3.668, 11.015]]}}, "run_times": ["melt and quench on the learned potential PET-MAD-S 1.6 (with VASP's single points, to correct its pressure), 6 runs (99 to 103 atoms): 4,385 to 7,618 s each on 4 vCPUs (AMD EPYC, Intel Xeon).", "r²SCAN+rVV10 relaxation in VASP, 6 runs (99 to 103 atoms): 303 to 666 s each on 16 vCPUs (AMD EPYC, Intel Xeon).", "r²SCAN response to a field in VASP, 4 runs (99 to 103 atoms): 1,424 to 4,825 s each on 16 vCPUs (AMD EPYC, Intel Xeon).", "r²SCAN+rVV10 force constants in VASP, 4 runs (99 to 103 atoms): 772 to 1,101 s each on 16 vCPUs (AMD EPYC).", "r²SCAN+rVV10 elastic constants in VASP, 5 runs (99 to 103 atoms): 817 to 1,251 s each on 16 vCPUs (AMD EPYC).", "HSE06 levels in VASP, 4 runs (99 to 103 atoms): 309 to 2,126 s each on 16 vCPUs (AMD EPYC).", "r²SCAN optical spectrum in VASP, 4 runs (99 to 103 atoms): 732 to 1,178 s each on 16 vCPUs (AMD EPYC, Intel Xeon).", "r²SCAN+rVV10 elastic constants in VASP, with no result: 1,690 s on 16 vCPUs (AMD EPYC)."]}